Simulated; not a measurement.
{"formula": "ScCoGe2", "space_group": "Pbam", "property": "a calculation that gave no result", "of": {"calculation": "magnetocrystalline anisotropy", "settings": {"functional": "r2SCAN", "self-consistent": false}}, "method": {"name": "magnetocrystalline anisotropy, for the crystal as relaxed in r²SCAN", "program": "dft"}, "notes": ["The remaining notes are on the crystal's structure and ground state.", "r²SCAN puts the magnetic metals Cr, Fe and Co too low in energy beside many of their compounds, so one that has been made can seem unstable, most of all where that element is among its competing phases.", "r²SCAN can give a metal moments that are too large, or that the real one lacks, and can choose the wrong order."], "caution": "The crystal's structure or ground state is in some doubt; see the notes after the results.", "structure": {"cell": {"a": 9.179, "b": 10.082, "c": 7.907}, "sites": [["Sc", "4g", 0.1652, 0.1794, 0], ["Sc", "8i", 0.1747, 0.4508, 0.2405], ["Co", "4e", 0, 0, 0.2477], ["Co", "8i", 0.0894, 0.7448, 0.2527], ["Ge", "4g", 0.0402, 0.6213, 0], ["Ge", "4g", 0.1249, 0.8988, 0], ["Ge", "4h", 0.0433, 0.6199, 0.5], ["Ge", "4h", 0.1236, 0.9072, 0.5], ["Ge", "8i", 0.1576, 0.1804, 0.3436]], "relaxed_in": "r²SCAN", "starting_structure": "a measured one from the Crystallography Open Database"}, "ground_state": {"method": "r²SCAN", "program": "dft", "energy_above_hull_meV_per_atom": 6, "magnetic_order": "ferrimagnetic", "kind_of_order_is_decided_in_this_method": false}, "notes_on_the_results": {"notes": ["The anisotropy is not settled, since the spins' response to spin–orbit coupling comes out unstable. An unstable response may be the method's fault, or the calculated collinear order may be no minimum.", "The remaining notes are on the crystal's structure and ground state.", "In its magnetic order, a distortion shifts atoms by up to 0.01 Å, which is averaged out in the structure that is given."]}, "run_times": {"this_calculation": ["r²SCAN single point with force-theorem magnetic anisotropy, stopped by an error, 2 runs (48 atoms, 54 k-points, spin-polarised): 14 to 16 min each on 16 vCPUs (AMD EPYC).", "r²SCAN single point with force-theorem magnetic anisotropy, stopped by an error (48 atoms, 54 k-points, spin-polarised): 33 min on 32 vCPUs (AMD EPYC).", "Together these used 26 vCPU-hours."]}}